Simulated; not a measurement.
{"formula": "Bi2Co2O7", "space_group": "Fd-3m", "property": "relaxed structure and formation energy", "method": {"name": "r²SCAN+U (U = 2.3 eV on Co)", "program": "dft", "known_error": "On oxides and halides with a U in our tests, it missed measured formation enthalpies by 0.03 eV per atom and volumes by 1% on average. Its competing phases and elements may have used any of our builds. Put on one zero, their energies agreed within 0.13 meV per atom in nine of ten, but about one magnetic run in fifty ended in another state."}, "notes": ["A learned potential took the relaxation's first steps, and DFT finished it. No distortion of lower symmetry was looked for, except any that an order of spins or orbitals brings, so the crystal may be unstable against one.", "The values with spin–orbit coupling rest on a further run, with no atom moved and the spins started along c. All the others leave it out. In our tests on four compounds of Pb, formation energies lay 0.12 eV per atom below measured enthalpies on average without the coupling, and 0.03 below with it.", "The hull is built from a list of measured and predicted phases of these elements, in the same method. Most of those were relaxed by a learned potential and then loosely by DFT, which in a few left the potential's cell as it was.", "The energies of the metals with a U, and of O₂, F₂ and Cl₂, each have a shift that is fitted to measured formation enthalpies.", "A label such as O1 counts that element's sites, in the structure's order.", "The formation energy is relative to rhombohedral Bi, Co's fitted energy and O₂'s fitted energy.", "Our list of phases has no other structure of this formula, so none was compared.", "r²SCAN+U can choose the wrong magnetic order, or give one to a crystal that really has none."], "caution": "Some of these results are doubtful; see the notes after them.", "values": {"formation_energy_eV_per_atom": -1.055, "energy_above_hull_meV_per_atom": 154, "band_gap_eV": 0.0, "states_at_fermi_level_per_eV_per_atom": 0.14, "unenhanced_sommerfeld_coefficient_mJ_per_K2_per_mol_of_atoms": 0.33, "density_g_per_cm3": 8.73, "volume_Å3_per_atom": 11.2, "magnetic_order": "ferromagnetic", "kind_of_order_is_decided_in_this_method": true, "net_moment_μB_per_formula_unit": 1.96, "formation_energy_with_spin_orbit_eV_per_atom": -0.967, "band_gap_with_spin_orbit_eV": 0.0, "states_at_fermi_level_with_spin_orbit_per_eV_per_atom": 0.13, "dimensions_of_bonding": 3, "is_polar": false, "nearest_neighbours_Å": {"Co–O": 1.92, "Bi–O": 2.15}, "neighbours": {"Bi": "8 O (2 at 2.15 and 6 at 2.47 Å, the nearest two 180° apart)", "Co": "6 O at 1.92 Å [CoO₆ octahedron, angles 85 to 95°]", "O1": "4 Bi at 2.15 Å", "O2": "2 Co at 1.92 Å (133° apart) and 2 Bi at 2.47 Å"}, "shortest_distances_of_other_pairs_Å": {"Bi–Bi": 3.52, "Bi–Co": 3.52, "Co–Co": 3.52}, "lowest_mixture_of_other_formulas": [{"formula": "BiO2", "space_group": "C2/c", "share_of_atoms": 0.545, "formation_energy_eV_per_atom": -1.199, "structure_is_from": "the Materials Project"}, {"formula": "Co3O4", "space_group": "Fd-3m", "share_of_atoms": 0.424, "formation_energy_eV_per_atom": -1.309, "structure_is_from": "the Materials Project"}, {"formula": "O2", "share_of_atoms": 0.03}], "energy_above_that_mixture_meV_per_atom": 154}, "structure": {"origin_choice": 2, "cell": {"a": 9.952}, "sites": [["Bi", "16c", 0, 0, 0], ["Co", "16d", 0.5, 0.5, 0.5], ["O", "8a", 0.125, 0.125, 0.125], ["O", "48f", 0.4239, 0.125, 0.125]], "relaxed_in": "r²SCAN+U (U = 2.3 eV on Co)", "before_relaxation": {"source": "a guess, made by putting other elements into another crystal's structure, and relaxing or resizing it with learned potentials", "space_group": "Fd-3m", "origin_choice": 2, "cell": {"a": 9.944}, "sites": [["Bi", "16c", 0, 0, 0], ["Co", "16d", 0.5, 0.5, 0.5], ["O", "8a", 0.125, 0.125, 0.125], ["O", "48f", 0.4247, 0.125, 0.125]]}}, "notes_on_the_results": {"notes": ["The states at the Fermi level are averaged over about 0.1 eV. Its bands overlap so little that this average may be what gives it most of them, so they and the Sommerfeld coefficient are only rough.", "Through its 8 O, Bi shares edges with 6 Bi and 6 Co. Through its 6 O, Co shares edges with 6 Bi, and corners with 6 Co (Co–O–Co 133°).", "The relaxed crystal is itself among the listed phases, one built by analogy with a form of Bi₂Ir₂O₇.", "Occupations of the d shells' natural orbitals, out of 1 for each spin, with U = 2.3 eV on Co: Co, majority 0.99 × 3, 0.35 × 2 and minority 0.94, 0.91 × 2, 0.38 × 2.", "It has no gap, as the valence and conduction bands overlap, by at least 0.15 eV.", "With spin–orbit coupling it has no gap, as the valence and conduction bands, of both spins together, overlap by at least 0.03 eV. Without it there is none, as they overlap by at least 0.04 eV. The two overlaps come from different k-points, so a change in them needn't all be the coupling's.", "The crystal comes out as a metal with its U, which suits insulators: a U favours moments, and an order of charges or orbitals that would open a gap can be missed."]}, "run_times": {"relaxation_and_ground_state": ["The learned potential PET-OMat, first guess at the structure, which DFT may not use (22 atoms): 8 s on 4 vCPUs (AMD EPYC).", "r²SCAN+U single point (22 atoms, 4×4×4 k-mesh, spin-polarised): 3.3 min on 4 vCPUs (AMD EPYC).", "r²SCAN+U search for the lowest filling of the orbitals, 2 runs (22 atoms, 2×2×2 k-mesh, spin-polarised, light settings): 3.6 to 6.7 min each on 4 vCPUs (AMD EPYC).", "r²SCAN+U single point, 16 runs (22 atoms): from 8 s (5×5×5 k-mesh, light settings) to 98 s (4×4×4 k-mesh, spin-polarised) on 4 vCPUs (AMD EPYC), summing to 11 min.", "r²SCAN+U single point, 8 runs (spin-polarised): from 13 s (22 atoms, 7×7×7 k-mesh) to 2.8 min (44 atoms, 64 k-points, light settings) on 16 vCPUs (AMD EPYC), summing to 7.6 min.", "r²SCAN+U relaxation, 4 runs (spin-polarised): from 14 s (22 atoms, 6×6×6 k-mesh, 4 steps) to 78 s (44 atoms, 96 k-points, 5 steps) on 16 vCPUs (AMD EPYC), summing to 3.5 min.", "r²SCAN+U single point with band energies, 4 runs (22 atoms, 7×7×7 k-mesh, spin-polarised): from 13 s (bands at 11 k-points) to 39 s (bands at 132 k-points) on 16 vCPUs (AMD EPYC), summing to 84 s.", "r²SCAN+U single point with density of states (22 atoms, 4×4×4 k-mesh, 8×8×8 k-mesh for the density of states, spin-polarised): 14 s on 16 vCPUs (AMD EPYC).", "r²SCAN+U+SOC single point with density of states (22 atoms, 4×4×4 k-mesh, 8×8×8 k-mesh for the density of states): 62 s on 16 vCPUs (AMD EPYC).", "r²SCAN+U+SOC single point with band energies (22 atoms, 4×4×4 k-mesh, bands at 10 k-points): 27 s on 16 vCPUs (AMD EPYC).", "Together these used 5.4 vCPU-hours."]}}